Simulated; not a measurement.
{"formula": "Sr2FeF7", "space_group": "P2_1/c", "property": "electric field gradients and quadrupole couplings", "method": {"name": "r²SCAN+U (U = 2.5 eV on Fe)", "program": "dft", "known_error": "In our tests on 74 crystals, none a known magnet or with a U, 83 quadrupole couplings lay typically 10% from the measured ones, but small ones can be far off, and in four salts with nearly degenerate d orbitals Fe's Mössbauer splittings were mostly 1.6 to 3 times too large."}, "notes": ["The gradients are for atoms at rest. Vzz is the tensor's principal value of largest size. A coupling is the size of eQVzz/h, for the isotope's tabulated quadrupole moment Q (Stone, IAEA, INDC(NDS)-0833, 2021). A site's number counts its element's sites in the structure's order.", "The gradients are those of the magnetic state, whose order, uneven filling of the orbitals or slight distortion can give a site a gradient or an asymmetry that the structure's symmetry forbids. Where it makes a site's atoms differ, the largest is given. An NQR line leaves out the hyperfine field of that order, which would split it.", "The remaining notes are on the crystal's structure and ground state.", "In our tests on five chlorides and bromides, the gap in r²SCAN with a U was up to 1.5 eV too narrow. We have tested no fluoride, whose gap may be several eV too narrow.", "r²SCAN+U can choose the wrong magnetic order, or give one to a crystal that really has none."], "caution": "The crystal's structure or ground state is in some doubt; see the notes after the results.", "values": {"sites": {"Sr1": {"Vzz_1e21_V_per_m2": -4.65, "asymmetry": 0.2, "Vzz_axis": "at 26° to its shortest bond (to F)", "isotope": "87Sr", "quadrupole_coupling_size_MHz": 34.3, "highest_NQR_line_MHz": 5.7}, "Sr2": {"Vzz_1e21_V_per_m2": -4.36, "asymmetry": 0.45, "Vzz_axis": "at 30° to its shortest bond (to F)", "isotope": "87Sr", "quadrupole_coupling_size_MHz": 32.1, "highest_NQR_line_MHz": 5.26}, "Fe": {"Vzz_1e21_V_per_m2": -1.87, "asymmetry": 0.43}, "F1": {"Vzz_1e21_V_per_m2": 5.42, "asymmetry": 0.34}, "F2": {"Vzz_1e21_V_per_m2": 5.62, "asymmetry": 0.35}, "F3": {"Vzz_1e21_V_per_m2": 7.46, "asymmetry": 0.47}, "F4": {"Vzz_1e21_V_per_m2": 6.98, "asymmetry": 0.45}, "F5": {"Vzz_1e21_V_per_m2": 7.06, "asymmetry": 0.58}, "F6": {"Vzz_1e21_V_per_m2": 5.56, "asymmetry": 0.42}, "F7": {"Vzz_1e21_V_per_m2": 5.55, "asymmetry": 0.38}}}, "structure": {"cell": {"a": 5.387, "b": 12.084, "c": 8.142, "beta": 90.28}, "sites": [["Sr", "4e", 0.2369, 0.22, 0.4505], ["Sr", "4e", 0.2374, 0.5609, 0.3217], ["Fe", "4e", 0.2803, 0.6248, 0.7825], ["F", "4e", 0.0189, 0.7456, 0.3001], ["F", "4e", 0.0196, 0.6053, 0.594], ["F", "4e", 0.1945, 0.6316, 0.0155], ["F", "4e", 0.2113, 0.0358, 0.283], ["F", "4e", 0.3926, 0.074, 0.6275], ["F", "4e", 0.4833, 0.7337, 0.2927], ["F", "4e", 0.4872, 0.606, 0.5769]], "relaxed_in": "r²SCAN+U (U = 2.5 eV on Fe)", "starting_structure": "a guess, made by putting other elements into another crystal's structure, and relaxing or resizing it with learned potentials"}, "ground_state": {"method": "r²SCAN+U", "program": "dft", "energy_above_hull_meV_per_atom": 10, "magnetic_order": "antiferromagnetic", "kind_of_order_is_decided_in_this_method": false}, "notes_on_the_results": {"notes": ["The remaining notes are on the crystal's structure and ground state.", "The magnetic order is undecided, since the lowest states are too close to rank with confidence."]}, "run_times": {"this_property": ["r²SCAN+U single point with electric field gradients (40 atoms, 84 k-points, spin-polarised): 2.1 min on 16 vCPUs (AMD EPYC)."]}}